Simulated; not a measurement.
{"formula": "PbMnF4", "space_group": "C2/c", "property": "Bader charges", "method": {"name": "r²SCAN+U (U = 1.7 eV on Mn), with Bader's analysis of the density", "program": "our DFT code", "known_error": "In our tests on over 100 crystals, our DFT code's and VASP's mean charges of an element differed by 0.01 e in the median, and by about 0.3 e at most, in perchlorates, where our DFT code's match a calculation with all the electrons."}, "notes": ["A Bader charge is not an oxidation state: in a salt it's usually smaller, and in an alloy it also counts how the atoms share the space.", "Our own script averages the atoms' charges, and gives any maximum of the density on a bond between two like atoms of a non-metal or metalloid to those atoms.", "The values leave out spin–orbit coupling.", "The remaining notes are on the crystal's structure and ground state.", "In our tests on five chlorides and bromides, the gap in r²SCAN with a U was up to 1.5 eV too narrow. We have tested no fluoride, whose gap may be several eV too narrow.", "With spin–orbit coupling a gap in r²SCAN+U is usually too narrow, so it needn't be nearer the real one than the gap without.", "r²SCAN+U can choose the wrong magnetic order, or give one to a crystal that really has none."], "structure": {"cell": {"a": 12.533, "b": 5.302, "c": 5.629, "beta": 110.56}, "sites": [["Pb", "4e", 0, 0.2336, 0.25], ["Mn", "4c", 0.25, 0.25, 0], ["F", "8f", 0.0962, 0.418, 0.9784], ["F", "8f", 0.1746, 0.0543, 0.6499]], "relaxed_in": "r²SCAN+U (U = 1.7 eV on Mn)", "starting_structure": "a calculated one from the Alexandria database"}, "values": {"mean_charges_e": {"Pb": 1.6, "Mn": 1.66, "F": -0.81}, "mean_basin_volumes_Å3": {"Pb": 21.0, "Mn": 10.2, "F": 14.1}}, "ground_state": {"method": "r²SCAN+U", "program": "our DFT code", "energy_above_hull_meV_per_atom": 7, "magnetic_order": "antiferromagnetic"}, "run_times": {"this_property": ["Our DFT code, r²SCAN+U single point with Bader charges (24 atoms, 120 k-points, spin-polarised): 60 s on 16 vCPUs (Intel Xeon)."]}}